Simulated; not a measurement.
{"formula": "CoP2O6", "space_group": "C2/c", "property": "Bader charges", "method": {"name": "r²SCAN+U (U = 2.3 eV on Co), with Bader's analysis of the density", "program": "our DFT code", "known_error": "In our tests on over 100 crystals, our DFT code's and VASP's mean charges of an element differed by 0.01 e in the median, and by about 0.3 e at most, in perchlorates, where our DFT code's match a calculation with all the electrons."}, "notes": ["Sites are numbered by element in the order of the structure's list, and are given only where an element's atoms differ by 0.05 e or more.", "A Bader charge is not an oxidation state: in a salt it's usually smaller, and in an alloy it also counts how the atoms share the space.", "Our own script averages the atoms' charges, and gives any maximum of the density on a bond between two like atoms of a non-metal or metalloid to those atoms.", "The remaining notes are on the crystal's structure and ground state.", "A crystal with this formula and space group has been made, but this one began from another, predicted structure, and needn't have the same arrangement of atoms.", "In our tests on oxides, the gap in r²SCAN with a U missed measured ones by 0.5 eV on average, and was about as often too wide as too narrow.", "r²SCAN+U can choose the wrong magnetic order, or give one to a crystal that really has none."], "caution": "The crystal's structure or ground state is in some doubt; see the notes after the results.", "values": {"mean_charges_e": {"Co": 1.52, "P": 3.89, "O": -1.55}, "charges_of_unlike_sites_e": {"O1": -1.53, "O2": -1.52, "O3": -1.6}, "mean_basin_volumes_Å3": {"Co": 9.3, "P": 2.8, "O": 14.5}}, "structure": {"cell": {"a": 9.793, "b": 8.872, "c": 4.994, "beta": 108.43}, "sites": [["Co", "4e", 0, 0.1127, 0.25], ["P", "8f", 0.2118, 0.4106, 0.2398], ["O", "8f", 0.15, 0.2571, 0.1921], ["O", "8f", 0.127, 0.0713, 0.6597], ["O", "8f", 0.1467, 0.4946, 0.4565]], "relaxed_in": "r²SCAN+U (U = 2.3 eV on Co)", "starting_structure": "a calculated one from the Alexandria database"}, "ground_state": {"method": "r²SCAN+U", "program": "our DFT code", "energy_above_hull_meV_per_atom": 0, "magnetic_order": "antiferromagnetic"}, "notes_on_the_results": {"notes": ["The remaining notes are on the crystal's structure and ground state.", "The crystal's relaxation moved far from the starting structure."]}, "run_times": {"this_property": ["Our DFT code, r²SCAN+U single point with Bader charges (36 atoms, 112 k-points, spin-polarised): 56 s on 16 vCPUs (AMD EPYC)."]}}